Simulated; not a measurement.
{"formula": "BaCa2RhIn", "space_group": "P4/mmm", "property": "electric field gradients and quadrupole couplings", "method": {"name": "r²SCAN", "program": "dft", "known_error": "These runs use the DFT code's usual PAW data, as the ground state did."}, "notes": ["The gradients are for atoms at rest. Vzz is the tensor's principal value of largest size. A coupling is the size of eQVzz/h, for the isotope's tabulated quadrupole moment Q (Stone, IAEA, INDC(NDS)-0833, 2021).", "Spin–orbit coupling is left out, which can move the gradients at and beside In. In our tests it moved some heavy elements' by next to nothing, and Bi's in Bi₂Se₃ by over half.", "The gradients are those of the magnetic state, whose order, uneven filling of the orbitals or slight distortion can give a site a gradient or an asymmetry that the structure's symmetry forbids. Where it makes a site's atoms differ, the largest is given. An NQR line leaves out the hyperfine field of that order, which would split it.", "The remaining notes are on the crystal's structure and ground state.", "r²SCAN can give a metal moments that are too large, or that the real one lacks, and can choose the wrong order."], "caution": "Some of these results are doubtful; see the notes after them.", "structure": {"cell": {"a": 5.468, "c": 5.375}, "sites": [["Ba", "1a", 0, 0, 0], ["Ca", "2e", 0, 0.5, 0.5], ["Rh", "1d", 0.5, 0.5, 0.5], ["In", "1c", 0.5, 0.5, 0]], "relaxed_in": "r²SCAN", "starting_structure": "a calculated one from the Alexandria database"}, "values": {"sites": {"Ba": {"Vzz_1e21_V_per_m2": 2.18, "asymmetry": 0.0, "isotope": "137Ba", "quadrupole_coupling_size_MHz": 12.4, "highest_NQR_line_MHz": 6.22}, "Ca": {"Vzz_1e21_V_per_m2": -5.23, "asymmetry": 0.11, "isotope": "43Ca", "quadrupole_coupling_size_MHz": 5.16, "highest_NQR_line_MHz": 1.1}, "Rh": {"Vzz_1e21_V_per_m2": -14.8, "asymmetry": 0.0}, "In": {"Vzz_1e21_V_per_m2": -27.1, "asymmetry": 0.0, "Vzz_axis": "along c (towards a neighbouring Rh)", "isotope": "115In", "quadrupole_coupling_size_MHz": 506, "highest_NQR_line_MHz": 84.3}}}, "ground_state": {"method": "r²SCAN", "program": "dft", "energy_above_hull_meV_per_atom": 53, "magnetic_order": "ferromagnetic", "kind_of_order_is_decided_in_this_method": false}, "notes_on_the_results": {"notes": ["At Ba, Ca and Rh, a coarser mesh of k-points may change the gradient by up to a quarter, or by 0.04 × 10²¹ V/m² where it is small.", "The remaining notes are on the crystal's structure and ground state.", "The magnetic order is undecided, since a rougher run with opposed spins, which are slight within the atomic spheres, ended near or below parallel spins and wasn't followed up."]}, "run_times": {"this_property": ["r²SCAN single point with electric field gradients (5 atoms, 2,420 k-points, spin-polarised): 2.5 min on 4 vCPUs (Intel Xeon).", "r²SCAN single point with electric field gradients on a coarser k-mesh as a check (5 atoms, 1,152 k-points, spin-polarised): 71 s on 4 vCPUs (Intel Xeon).", "Together these used 15 vCPU-minutes."]}}